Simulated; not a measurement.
{"formula": "LaPdPtZn", "space_group": "R3m", "property": "optical response and colour of a metal", "method": {"name": "r²SCAN", "program": "dft", "known_error": "In our tests on 21 metals, its reflectance near 633 nm missed the measured one by 4 percentage points in the median, but by 19 to 28 in copper, TiN and AuAl₂, and in an earlier test by 38 in VN."}, "notes": ["The spectrum is that of independent particles, without local fields or spin–orbit coupling. The free electrons' damping isn't calculated, but taken as 0.1 eV. The transitions between bands are smeared by 0.1 eV, and their lifetimes, which would smooth peaks and dips, are left out.", "A reflectance is a flat surface's at normal incidence, and the colour is that of its mirror reflection in daylight. They and ε are means over polarisations. The film is free-standing and has that mean ε, and the sunlight is AM1.5G. The sphere is far smaller than the wavelength, and a value for a range is a mean over photon energy. The dip is the lowest clear local minimum from 390 to 750 nm, and its place is only rough.", "r²SCAN misplaces the f levels of La, so the transitions from or to them are unreliable.", "The lowest plasmon is taken as the first energy at which ε₁ rises through zero with an ε₂ under 2, or under 5 if that zero is sharp. The strongest peak of energy loss can lie far higher. Over 8 eV ε₁ often grazes zero, so the plasmon can be many eV wide, and another zero could have counted. Its energy hasn't been tested against measurement."], "values": {"unscreened_plasma_energy_of_free_electrons_eV": 4.38, "least_unscreened_plasma_energy_over_polarisations_eV": 3.29, "polarisation_of_plasmon_and_onset": "across c", "lowest_plasmon_eV": 8.89, "interband_onset_eV": null, "reflectance_percent": {"450 nm": 49, "550 nm": 40, "633 nm": 58, "650 nm": 59}, "permittivity_at_633_nm": {"ε1": -6.1, "ε2": 14}, "dip_in_reflectance": {"wavelength_nm": 540, "reflectance_percent": 39}, "interband_ε2": {"0.5 eV": 72, "0.75 eV": 60, "1 eV": 33, "1.25 eV": 22, "1.5 eV": 22, "2 eV": 13, "3 eV": 12, "5 eV": 6.6}, "plasmonic_quality_−ε1/ε2_at_633_nm": 0.43, "colour_CIELAB": {"L*": 74, "a*": 12, "b*": -3, "C*": 13}, "sunlight_absorbed_by_an_opaque_piece_percent": 41, "daylight_through_a_10_nm_film_percent": 36, "width_of_hyperbolic_range_eV": 0.0, "absorption_of_a_small_sphere_in_water_um2_per_um3": {"400 to 700 nm": 17, "700 to 1350 nm": 5.7}, "mean_interband_ε2_from_800_to_2500_nm": 41}, "structure": {"cell": {"a": 4.383, "c": 14.827}, "sites": [["La", "3a", 0, 0, 0], ["Pd", "3a", 0, 0, 0.208], ["Pt", "3a", 0, 0, 0.7879], ["Zn", "3a", 0, 0, 0.4945]], "relaxed_in": "r²SCAN", "starting_structure": "a calculated one from the Alexandria database"}, "ground_state": {"method": "r²SCAN", "program": "dft", "energy_above_hull_meV_per_atom": 30, "magnetic_order": "none"}, "notes_on_the_results": {"notes": ["The free electrons' plasma energy is 4.38 eV (4.8 across c and 3.3 along c). The plasmon is given for light polarised across c, where the crystal conducts best. That polarisation's ε₁ first rises through zero at 2.26 eV, but with an ε₂ of 10 that is too damped to count as a plasmon. The lowest zero that is sharp, or has little loss, is the plasmon at 8.89 eV.", "Up to 8 eV, the mean ε₂ of the transitions between bands has local peaks of 79 at 0.6 eV and 17 at 2.6 eV. For light polarised across c, the ε₂ of the transitions between bands is already over 1 at 0.3 eV, the lowest energy that is looked at, so no onset is given. A clear window, in which it stays under 1 just above the plasmon, is looked for only where the plasmon lies under 5 eV.", "At 633 nm, by axis, ε is −8.4 + 15i across c and −1.6 + 14i along c. Depending on the polarisation, it reflects 63% across c and 50% along c, a contrast of 13 points.", "Between 0.5 and 5 eV, a small sphere of it in water absorbs with its most prominent peak at 2.19 eV, where its cross-section for each volume is 21 μm² per μm³ and ε is −2.7 + 10i for the polarisation that absorbs most. By 5 eV that cross-section has risen further, to 76. The sphere's plasmon needs ε₁ near −3.5 and a small ε₂.", "From 2.51 eV to 3.85 eV, ε₁ is negative for one polarisation and positive for another, and that is the widest of several such stretches. But to count as hyperbolic it has to be larger in size than ε₂ in both, and no such range is 0.05 eV wide. Within that stretch it comes nearest at 3.44 eV, where ε is −4.7 + 9.6i across c and 5.2 + 12i along c."]}, "run_times": {"this_property": ["r²SCAN single point with independent-particle optics (4 atoms, 700 k-points, 175-point k-mesh for the optics, 77 bands, k·p interpolation between the k-points): 46 s on 4 vCPUs (AMD EPYC)."]}}